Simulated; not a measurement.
{"formula": "Ag2GaAlS4", "space_group": "I-4", "property": "point defect", "of": {"defect": "Ga on Ag's site", "site": ["Ag", "2a", 0, 0, 0]}, "method": {"name": "HSE06 supercell at one k-point, with the atoms held where r²SCAN left them after a search in PBEsol, and corrected for its size", "program": "VASP 6.6.1, with our DFT code for the band gap and the permittivities, and pydefect 0.10.1 for the correction", "known_error": "This sort of defect wasn't checked systematically, but donors' levels deeper than 0.1 eV were 0.3 eV from measured ones on average, and anion vacancies' 0.5 eV."}, "notes": ["The remaining notes are on the crystal's structure and ground state.", "r²SCAN puts Cu's and Ag's filled d levels too high, so such a compound's gap is typically 0.6 to 1.1 eV too narrow, and can close."], "caution": "Some of these results are doubtful; see the notes after them.", "structure": {"cell": {"a": 5.745, "c": 10.36}, "sites": [["Ag", "2a", 0, 0, 0], ["Ag", "2c", 0, 0.5, 0.25], ["Ga", "2b", 0, 0, 0.5], ["Al", "2d", 0, 0.5, 0.75], ["S", "8g", 0.2078, 0.2514, 0.6262]], "relaxed_in": "r²SCAN", "starting_structure": "a calculated one from the Open Quantum Materials Database"}, "values": {"host_band_gap_eV": 2.71, "stable_charges": [2, 1, 0], "further_charges_may_be_stable": true, "transition_levels": [{"charges": "+2/+1", "above_valence_band_eV": 1.5, "below_conduction_band_eV": 1.21}, {"charges": "+1/0", "above_valence_band_eV": 1.51, "below_conduction_band_eV": 1.2}]}, "ground_state": {"method": "r²SCAN", "program": "our DFT code", "energy_above_hull_meV_per_atom": 1, "magnetic_order": "none"}, "notes_on_the_results": {"notes": ["Charges from +2 to 0 were calculated, in a supercell of 48 atoms whose images lie 10.5 Å apart. There, at one mean-value k-point, away from Γ, VASP relaxed ten defect structures with PBEsol, and then, with r²SCAN, the best at each charge that the defect held. A relaxation stops, often at its first step in the second functional, once it is predicted to gain under 4 meV more in the first or 8 meV in the second, and that gain is counted. One that runs out of steps may have up to 50 meV left. The size correction (after Kumagai and Oba) uses a static permittivity of 8.2 to 8.3 by axis. Of two sites it is on the one that is lowest at a charge of +2, by 0.02 eV in PBEsol. Its other charges were started only there, and on another site its levels may differ.", "VASP then ran HSE06 on three of the defect's structures and on the perfect cell, with the atoms held. Those are the states that were stable in r²SCAN or might become so, and the hybrid hasn't tested any other charge. The valence-band top is the perfect cell's highest level, moved by r²SCAN's step from its k-point to the true top, and the gap of 2.7 eV is HSE06's by our DFT code.", "As the Fermi level rises through the gap, the defect's charge goes from +2 to +1, then 0. (+2/+1) lies 1.50 eV above the valence-band top and 1.21 eV below the conduction-band bottom. (+1/0) lies 1.51 eV above the valence-band top and 1.20 eV below the conduction-band bottom. No negative state was found to be stable in the gap.", "Counting from the valence-band top, the study from r²SCAN's energies, in the same gap, has (+2/+1) at 1.43 eV; (+1/0) at 1.51 eV.", "At a charge of +2, it has 4 S at 2.35 Å, where Ag had 4 S at 2.56 Å. At a charge of +1, with one unpaired electron and 43% of the atoms' spin on one Ga, it has 4 S at 2.53 Å, where Ag had 4 S at 2.56 Å. At a charge of 0, it has 4 S at 2.70 to 2.81 Å, where Ag had 4 S at 2.56 Å, and lies 0.4 Å off the site.", "No run was made at a negative charge, since the search stops where PBEsol shows no level of the defect's own for more electrons, so such a state isn't ruled out.", "Places off the site weren't searched at a charge of +2, and so small an ion may lie lower at one. Only the nearest neighbours are listed, so longer bonds may be left out.", "The charge +1 is stable by only 0.01 eV, which is within this method's error, so it may not be stable at all. HSE06 often makes so wide a gap too narrow, by a few tenths of an eV or, in the widest, by over 2 eV, so levels may lie further from one edge or both than is given, and one just inside the true gap may be missed."]}, "run_times": {"this_property": ["Our DFT code, r²SCAN single point (8 atoms, 4×4×4 k-mesh): 5 s on 4 vCPUs (Intel Xeon 6975P-C).", "Our DFT code, HSE06 single point with band energies (8 atoms, 4×4×4 k-mesh, bands at 2 k-points): 46 s on 16 vCPUs (AMD EPYC).", "Our DFT code, r²SCAN single point with band energies (8 atoms, 5×5×5 k-mesh, bands at 4 k-points): 10 s on 4 vCPUs (AMD EPYC).", "Our DFT code, r²SCAN DFPT Γ-point phonons, permittivity and Born charges with their ground state (8 atoms, 5×5×5 k-mesh, further k-points of its own for the field's response): 37 s on 16 vCPUs (AMD EPYC).", "pydefect, finite-size charge corrections, 9 runs: 2 to 3 s each on 4 vCPUs, summing to 19 s.", "Its runs, timed or not, include those on the perfect crystal, and the semilocal search for the defect's structures."]}}